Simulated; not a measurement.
{"formula": "Cs2Ga3(As3O10)(AsO4)2", "space_group": "C2/c", "property": "refractive index and optical absorption", "method": {"name": "r²SCAN by independent particles, moved to HSE06's gap, without excitons, local fields, phonons or spin–orbit coupling", "program": "dft", "known_error": "In our tests on 54 crystals with direct gaps over 1.2 eV, it missed the refractive index measured below the gap by 3% on average, while Abbe numbers were about a quarter too high, and absorption near the edge was often only half the measured."}, "notes": ["The remaining notes are on the crystal's structure and ground state.", "The gap in r²SCAN is typically 20 to 30% too narrow, by our tests."], "structure": {"cell": {"a": 27.188, "b": 5.093, "c": 12.516, "beta": 94.19}, "sites": [["Cs", "8f", 0.1284, 0.0499, 0.3455], ["Ga", "4a", 0, 0, 0], ["Ga", "8f", 0.1987, 0.4323, 0.6143], ["As", "4e", 0, 0.7515, 0.25], ["As", "8f", 0.0693, 0.4978, 0.0847], ["As", "8f", 0.2291, 0.431, 0.8731], ["O", "8f", 0.0218, 0.0788, 0.8552], ["O", "8f", 0.0396, 0.3146, 0.4915], ["O", "8f", 0.0469, 0.4535, 0.715], ["O", "8f", 0.0613, 0.1774, 0.0627], ["O", "8f", 0.1271, 0.408, 0.6095], ["O", "8f", 0.1892, 0.4818, 0.4643], ["O", "8f", 0.1937, 0.4904, 0.2613], ["O", "8f", 0.2148, 0.0739, 0.6186], ["O", "8f", 0.2382, 0.1044, 0.8826]], "relaxed_in": "r²SCAN", "starting_structure": "a calculated one from the Materials Project"}, "values": {"refractive_index_at_long_wavelengths": 1.69, "electronic_permittivity": 2.86, "refractive_index_at_589_nm": 1.71, "refractive_index_at_589_nm_by_polarisation": {"at 21° from c": 1.7, "along b": 1.7, "at 25° from a": 1.73}, "birefringence_at_long_wavelengths": 0.028, "birefringence_at_589_nm": 0.029, "abbe_number": 49, "onset_of_direct_absorption_at_1_per_μm_eV": 5.39, "onset_above_band_gap_eV": 0.64, "onset_of_direct_absorption_at_10_per_μm_eV": 6.28, "direct_absorption_at_589_nm_per_μm": 0, "efficiency_of_an_ideal_solar_cell_0.5_μm_thick_by_direct_absorption_percent": 0.0}, "ground_state": {"method": "r²SCAN", "program": "dft", "energy_above_hull_meV_per_atom": 0, "magnetic_order": "none"}, "notes_on_the_results": {"notes": ["Every transition is moved up by 1.22 eV, which makes the least direct gap 4.82 eV, as in HSE06. The band gap in HSE06 is 4.76 eV, and without phonons nothing is absorbed between the two.", "The transition across r²SCAN's least direct gap, at Γ, is forbidden or nearly so: its Kane energy 2|p|²/m is under 0.01 eV. The first transition at that point whose mean Kane energy is 1 eV or more lies 0.93 eV higher.", "Direct absorption that is under 1 per μm, but can still matter in a thick piece, begins at the least direct gap of 4.82 eV.", "Some polarisation reaches 1 per μm at 5.15 eV, and at 5.46 eV all of them do, a spread of 0.31 eV. The first polarisation lies at 15° from c and the last perpendicular to the bc plane, 74° apart.", "The onsets share the error of HSE06's gap. In our tests on crystals other than halides to which it gave 4 to 6 eV, HSE06 missed 14 measured band gaps by 0.4 eV on average, nearly always too narrow, and 28 edges of absorption by as much, either way."]}, "run_times": {"this_property": ["HSE06 single point with band energies (56 atoms, 10 k-points, bands at 4 k-points): 70 s on 32 vCPUs (Intel Xeon).", "r²SCAN single point with independent-particle optics (56 atoms, 24 k-points, 12-point k-mesh for the optics, 418 bands, k·p interpolation between the k-points): 93 s on 16 vCPUs (Intel Xeon).", "r²SCAN single point with independent-particle optics (56 atoms, 24 k-points, 1 k-point for the optics, 100 empty bands): 26 s on 16 vCPUs (AMD EPYC).", "Together these used 69 vCPU-minutes."]}}